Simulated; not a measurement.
{"formula": "Sc8GeSe4S3", "space_group": "R-3m", "property": "orbital make-up of the electronic states", "method": {"name": "r²SCAN, with Löwdin's projections of the states", "program": "our DFT code", "known_error": "In our tests on 61 crystals, our DFT code and VASP agreed within 0.05 eV on a centre and 1 point on a share nine times in ten, but another choice of orbitals often changes a share by 10 to 60% of itself, and typically moves a centre by 0.1 eV, or by 0.3 for an early metal's d and 0.7 for a metal's p."}, "notes": ["Our DFT code projects the states on free atoms' orbitals, made orthogonal by Löwdin's method, and our own script averages over energy, so counts and shares are approximate.", "A shell's centre is the mean energy of the middle 80% of its filled states, over all its element's atoms, and its marks are the means around their 10% and 90% points. Its count includes its share of the bonds, so a formally empty shell has one too.", "Energies are from the Fermi level, and states are counted down to −17 eV. A shell may have gaps between its marks, so its centre is a mean and needn't be a level. Weight in a distant band can pull a mark far out, and the centre too.", "Densities of states are of both spins, and are converged to about 5%, except beside narrow peaks and in dips. Those at the Fermi level are averaged over about 0.1 eV, so beside a steep edge they take in its tail.", "The rest of the states lies in shells that aren't named, such as most elements' outer s, or in no orbital, as between the atoms. Most metals' empty p shells aren't projected on, so their neighbours' counts and shares take in part of that weight.", "The d shell of Sc is wide enough to take in part of the neighbours' states, so its weight in the filled states and at the Fermi level can be too high.", "These states are calculated without spin–orbit coupling, which would split Se 4p."], "values": {"filled_shells": {"Sc 3d": {"electrons_per_atom": 1.9, "centre_eV": -3.3, "lower_mark_eV": null, "upper_mark_eV": -0.3}, "Ge 4s": {"electrons_per_atom": 1.4, "centre_eV": -9.18, "lower_mark_eV": -9.3, "upper_mark_eV": -7.3}, "Ge 4p": {"electrons_per_atom": 3.4, "centre_eV": -2.5, "lower_mark_eV": -5.0, "upper_mark_eV": -1.8}, "Se 4p": {"electrons_per_atom": 4.8, "centre_eV": -4.88, "lower_mark_eV": -6.4, "upper_mark_eV": -3.6}, "S 3p": {"electrons_per_atom": 4.7, "centre_eV": -5.71, "lower_mark_eV": -6.8, "upper_mark_eV": -4.5}}, "states_at_the_fermi_level_per_eV_per_atom": 0.45, "mean_states_per_eV_per_atom_in_ranges_from_the_fermi_level": {"−1.5 to 0 eV": 0.25, "−0.3 to 0 eV": 0.38, "0 to 0.3 eV": 0.51, "0 to 1.5 eV": 0.93}, "shares_at_the_fermi_level_percent": {"Sc 3d": 87, "Se 4p": 4, "S 3p": 2, "Ge 4p": 1, "the rest": 6}, "states_at_the_fermi_level_per_eV_per_atom_of_its_element": {"Sc 3d": 0.79, "Ge 4s": 0.005, "Ge 4p": 0.086, "Se 4p": 0.069, "S 3p": 0.037}}, "structure": {"cell": {"a": 7.573, "c": 18.804}, "sites": [["Sc", "6c", 0, 0, 0.2592], ["Sc", "18h", 0.166, 0.834, 0.5905], ["Ge", "3a", 0, 0, 0], ["Se", "3b", 0, 0, 0.5], ["Se", "9d", 0.5, 0, 0.5], ["S", "9e", 0.5, 0, 0]], "relaxed_in": "r²SCAN", "starting_structure": "a calculated one from the Alexandria database"}, "ground_state": {"method": "r²SCAN", "program": "our DFT code", "energy_above_hull_meV_per_atom": 26, "magnetic_order": "none"}, "notes_on_the_results": {"notes": ["Part of Sc 3d lies far down, among the s bands, which pull its lower mark down to −9.0 eV, so that isn't given as a value.", "Within 1.5 eV of the Fermi level the density of states, per eV and atom and averaged over about 0.1 eV, is highest (1.82) at the upper end of that range. Within 1.5 eV of the Fermi level it is lowest (0.051) at the lower end of that range."]}, "run_times": {"this_property": ["Our DFT code, r²SCAN single point with density of states (16 atoms, 6×6×6 k-mesh, 11×11×11 k-mesh for the density of states): 36 s on 16 vCPUs (AMD EPYC)."]}}